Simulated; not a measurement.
{"material": "amorphous SiO₂/largely crystalline HfO₂ with an oxide layer of 75% Sc and 25% Sm", "family": "dipole layers between amorphous silica and largely crystalline hafnia", "design": {"dopant": "Sm", "codopant": "Sc", "share": 75}, "added_cations_1e14_per_cm2": {"Sc": 5.44, "Sm": 1.81}, "method": "Learned potentials made this structure. NEP89 quenched the two films, and PET-MAD relaxed them, and then, with every mass set to 25 u, melted the middle of the stack at 5000 K, held it at 3200 K for 4.5 ps, cooled it to 1400 K in 9 ps and then to 100 K, and relaxed it. r²SCAN in our DFT code at 500 eV (PAW, Γ point, dipole correction) then relaxed it for up to 12 steps, towards 0.12 eV/Å. Atoms tagged 0 stayed where the potentials put them, and those tagged 2 moved as one body. The undoped stacks' and crystalline oxides' values were calculated beforehand in our DFT code, with the same PAW files. A threshold shift is the vacuum step of a blank, which is the same stack with a layer of HfO₂, less this stack's. The learned potential is poor for open 4f shells, so it melted Y in place of Sm, and only the DFT relaxation tells the two apart. There Sm is trivalent, with its 4f electrons held in the core, so their levels are left out of the gap.", "check_against_measurements": "This method missed its check: for six elements, differences between mean shifts were 0.32 V off, where 0.25 was allowed and predicting no change gives 0.44. That supports a large change's direction, and not its size. The other quantities are unchecked. Measured with Sc alone, in other stacks: −0.05 V for a whole film of its oxide, with fixed charge taken out (Adachi et al., ECS Transactions 11(4), 157, 2007). No measured shift was compared for Sm.", "limits": "There is no silicon channel, gate metal or fixed charge, and the layer was put at the interface by hand. The potentials have no explicit long-range electrostatics. PET-MAD's energies favour large dipoles more than r²SCAN's do, so it probably exaggerates differences between layers. The slab's free faces can set its gap. The melt's height is fixed by an assumed volume for each oxide, which the added thickness mostly repeats.", "note": "This is one small glass. Its step scatters from glass to glass by 0.6 to 1.2 V, depending on the layer, so only the mean of many is a prediction. A state's shares are as our DFT code divides it among the atoms, and another division would give other shares.", "caution": "Some of these results are doubtful; see the notes after them.", "zero_of_the_shifts": "The blank only adds HfO₂ to HfO₂, which should shift nothing, yet its vacuum step lies 0.26 ± 0.05 V from that of the stack with no layer, for an unknown cause. So the zero of these shifts is unsure by about that much, and those from the blank were mostly more negative than the measured ones. This layer's mean shift is negative from the blank and positive from the stack with no layer, so the calculation doesn't show which way it moves a threshold.", "threshold_shift_of_all_cells_V": {"mean": -0.193, "standard_error": 0.064, "cells": 128, "mean_from_the_stack_with_no_layer": 0.072}, "r2SCAN": {"vacuum_step_hafnia_less_silica_eV": -1.461, "slab_gap_eV": 3.885, "highest_filled_state_shares": {"O": 0.95, "Si": 0.01, "Hf": 0.02, "Sc": 0.01, "Sm": 0.0}, "lowest_empty_state_shares": {"O": 0.41, "Si": 0.0, "Hf": 0.58, "Sc": 0.01, "Sm": 0.0}, "threshold_shift_V": 0.122, "largest_force_left_eV_per_angstrom": 0.126, "dopants": {"Sc": {"effective_coordination_number": 5.34, "oxygen_bond_angstrom": 2.11, "share_of_its_oxygens_on_Si": 0.36, "share_of_its_oxygens_on_Hf": 0.64}, "Sm": {"effective_coordination_number": 5.11, "oxygen_bond_angstrom": 2.275, "share_of_its_oxygens_on_Si": 0.2, "share_of_its_oxygens_on_Hf": 0.8}}, "Si_O_Si_bridges": 41, "oxygens_on_one_Si": 14, "O_O_bonds": 0}, "structure_from_the_learned_potentials": {"cell_angstrom": [10.5, 10.5, 29.0], "elements": "O Si O O O O Si O O O Si O O O Si O O Si O Si O Si O O O Si O Si Si O Si Si O O O O Si O O O O O Si O O O O O Si Si Si Si O O O O O O O O Si O O Si Si Si O O Si O Si O Hf O O O Hf Hf Hf O O O Hf Hf O O O Hf Hf O O Hf O O O O Hf O O Hf Hf Hf O O O O O O Hf O Hf O O O O O Hf O Hf Hf O Hf O Hf O O O O O O Hf O Hf O O O O O Hf Hf O O O O O Sc O O O Sc O Sc O O O Sc O O Sm Sm Sc O O Sc", "tags": "10101111011001011011101010001011110111000010000100101010010000010110110022222221112212211212111112211222112221112121212121212121221122121211121111111111111111111111", "positions_angstrom": [[6.447, 1.335, 14.009], [9.276, 6.598, 8.978], [2.375, 0.294, 11.221], [2.996, 5.014, 5.261], [7.018, 2.124, 11.423], [8.633, 8.378, 12.043], [0.329, 5.407, 12.955], [10.102, 10.259, 10.947], [1.563, 6.036, 6.992], [8.668, 6.28, 10.415], [0.812, 0.629, 11.659], [9.256, 2.443, 7.546], [2.486, 1.594, 8.985], [8.583, 0.553, 12.892], [8.118, 1.306, 7.434], [7.292, 10.156, 10.78], [8.936, 8.729, 14.77], [5.619, 5.34, 8.532], [3.718, 2.772, 13.274], [3.386, 0.595, 9.979], [0.828, 6.946, 13.371], [3.418, 9.474, 7.515], [2.156, 4.95, 13.113], [8.483, 7.932, 8.46], [4.674, 2.241, 15.945], [4.455, 5.193, 5.964], [5.246, 6.572, 5.602], [1.819, 4.564, 6.328], [8.47, 9.39, 19.029], [4.248, 5.209, 7.622], [3.752, 1.901, 14.634], [1.01, 3.551, 10.494], [4.585, 4.981, 12.449], [0.322, 4.756, 11.397], [0.328, 7.123, 8.924], [4.092, 7.234, 11.395], [8.654, 9.93, 11.633], [2.636, 3.662, 10.9], [0.644, 3.569, 8.833], [4.739, 2.2, 7.678], [10.146, 8.079, 6.55], [4.772, 8.794, 6.939], [8.249, 6.819, 11.875], [6.522, 4.073, 8.013], [7.016, 1.912, 6.4], [3.622, 9.763, 9.118], [6.17, 6.789, 8.06], [4.931, 1.05, 10.33], [5.922, 2.996, 6.922], [5.887, 7.631, 6.686], [6.578, 1.046, 10.283], [8.675, 8.676, 7.034], [0.741, 9.446, 15.669], [8.685, 10.321, 7.083], [0.512, 2.161, 11.186], [0.257, 4.085, 6.225], [2.465, 3.141, 6.85], [9.078, 5.898, 12.937], [2.119, 8.528, 7.368], [7.323, 1.287, 8.849], [10.026, 3.853, 7.679], [3.101, 0.407, 6.782], [5.366, 3.873, 5.662], [5.233, 6.122, 11.46], [0.922, 7.451, 7.431], [7.498, 1.898, 12.972], [6.658, 6.603, 12.064], [9.201, 5.213, 8.079], [3.27, 4.02, 12.374], [5.481, 5.29, 10.099], [3.167, 1.871, 7.53], [7.318, 8.254, 6.196], [9.542, 2.307, 22.209], [8.187, 9.311, 23.67], [2.936, 5.807, 23.68], [8.186, 5.807, 23.671], [9.554, 5.806, 22.203], [6.885, 4.055, 23.309], [9.554, 9.308, 22.201], [7.131, 5.947, 19.087], [1.691, 9.335, 19.704], [6.046, 8.965, 15.733], [1.64, 7.557, 23.31], [6.892, 7.558, 23.301], [4.73, 5.78, 20.142], [8.128, 0.571, 21.72], [5.737, 2.309, 23.738], [8.953, 1.897, 17.584], [5.718, 7.45, 19.556], [2.878, 4.05, 21.729], [8.046, 0.489, 18.923], [1.632, 0.559, 23.317], [2.221, 1.718, 15.117], [7.855, 3.315, 18.879], [2.722, 3.672, 17.148], [3.287, 8.336, 14.092], [1.556, 9.732, 17.588], [0.484, 2.307, 23.739], [5.407, 4.055, 21.925], [3.95, 2.319, 18.028], [8.409, 4.782, 14.793], [4.302, 5.808, 22.207], [0.158, 4.055, 21.926], [5.746, 5.812, 23.729], [5.131, 2.226, 20.04], [7.07, 8.979, 19.766], [2.891, 7.56, 21.725], [5.406, 0.561, 21.925], [4.29, 2.309, 22.216], [0.777, 7.82, 17.794], [1.37, 0.965, 19.921], [5.094, 4.043, 18.174], [5.748, 9.306, 23.731], [2.744, 0.714, 18.38], [5.417, 7.559, 21.913], [0.007, 4.558, 14.342], [6.885, 0.56, 23.308], [6.996, 6.133, 15.159], [4.302, 9.309, 22.209], [7.764, 7.825, 15.94], [2.928, 2.31, 23.698], [0.827, 7.512, 19.756], [8.129, 4.048, 21.721], [6.259, 4.157, 19.731], [0.495, 5.811, 23.734], [9.667, 9.018, 20.048], [2.936, 9.31, 23.681], [10.327, 2.325, 20.224], [0.158, 0.562, 21.926], [2.877, 0.571, 21.73], [0.863, 4.098, 19.798], [1.963, 5.847, 19.456], [1.634, 4.054, 23.316], [8.179, 2.309, 23.689], [2.539, 6.601, 16.111], [0.169, 7.558, 21.916], [8.484, 8.551, 17.677], [8.142, 7.56, 21.716], [6.017, 0.341, 19.703], [5.977, 0.502, 15.763], [4.849, 7.337, 17.799], [0.494, 9.305, 23.732], [2.355, 2.746, 19.615], [3.19, 9.566, 16.436], [0.14, 0.592, 18.264], [9.656, 0.102, 14.816], [8.458, 3.726, 16.463], [4.206, 0.379, 14.313], [5.482, 0.759, 17.846], [2.358, 10.087, 14.493], [8.127, 3.247, 13.535], [4.158, 8.01, 15.921], [10.179, 1.688, 15.954], [0.768, 0.248, 13.242], [10.497, 3.845, 18.012], [2.821, 6.956, 12.889], [9.387, 6.272, 16.276], [7.912, 0.724, 16.244], [0.98, 3.351, 15.932], [3.467, 5.571, 17.907], [8.788, 5.068, 18.067], [9.943, 5.79, 20.0], [4.702, 9.335, 20.101], [0.617, 7.315, 15.706]]}, "structure_after_r2SCAN": {"cell_angstrom": [10.5, 10.5, 29.0], "elements": "O Si O O O O Si O O O Si O O O Si O O Si O Si O Si O O O Si O Si Si O Si Si O O O O Si O O O O O Si O O O O O Si Si Si Si O O O O O O O O Si O O Si Si Si O O Si O Si O Hf O O O Hf Hf Hf O O O Hf Hf O O O Hf Hf O O Hf O O O O Hf O O Hf Hf Hf O O O O O O Hf O Hf O O O O O Hf O Hf Hf O Hf O Hf O O O O O O Hf O Hf O O O O O Hf Hf O O O O O Sc O O O Sc O Sc O O O Sc O O Sm Sm Sc O O Sc", "tags": "10101111011001011011101010001011110111000010000100101010010000010110110022222221112212211212111112211222112221112121212121212121221122121211121111111111111111111111", "positions_angstrom": [[6.456, 1.599, 13.977], [9.276, 6.598, 8.978], [2.312, 0.26, 11.181], [2.996, 5.014, 5.261], [7.026, 2.107, 11.353], [8.606, 8.374, 11.935], [0.11, 5.435, 12.8], [9.982, 10.308, 10.768], [1.563, 6.036, 6.992], [8.551, 6.257, 10.346], [0.724, 0.584, 11.54], [9.256, 2.443, 7.546], [2.486, 1.594, 8.985], [8.466, 0.445, 12.824], [8.118, 1.306, 7.434], [7.179, 10.104, 10.702], [9.084, 8.341, 14.685], [5.619, 5.34, 8.532], [4.012, 2.787, 12.988], [3.363, 0.586, 9.975], [0.771, 6.912, 13.009], [3.418, 9.474, 7.515], [2.018, 4.655, 13.189], [8.483, 7.932, 8.46], [4.59, 2.062, 15.708], [4.455, 5.193, 5.964], [5.246, 6.572, 5.602], [1.819, 4.564, 6.328], [8.396, 9.25, 18.763], [4.248, 5.209, 7.622], [3.89, 1.781, 14.255], [0.982, 3.538, 10.463], [4.338, 5.223, 12.409], [0.215, 4.723, 11.313], [0.328, 7.123, 8.924], [3.913, 7.275, 11.107], [8.571, 9.915, 11.504], [2.596, 3.728, 10.826], [0.644, 3.569, 8.833], [4.739, 2.2, 7.678], [10.146, 8.079, 6.55], [4.772, 8.794, 6.939], [8.1, 6.854, 11.768], [6.522, 4.073, 8.013], [7.016, 1.912, 6.4], [3.622, 9.763, 9.118], [6.17, 6.789, 8.06], [4.888, 1.077, 10.321], [5.922, 2.996, 6.922], [5.887, 7.631, 6.686], [6.527, 1.036, 10.246], [8.675, 8.676, 7.034], [0.797, 9.29, 15.368], [8.685, 10.321, 7.083], [0.504, 2.15, 11.164], [0.257, 4.085, 6.225], [2.465, 3.141, 6.85], [8.898, 5.894, 12.807], [2.119, 8.528, 7.368], [7.323, 1.287, 8.849], [10.026, 3.853, 7.679], [3.101, 0.407, 6.782], [5.366, 3.873, 5.662], [5.09, 6.237, 11.32], [0.922, 7.451, 7.431], [7.554, 1.907, 12.884], [6.496, 6.759, 11.938], [9.201, 5.213, 8.079], [3.222, 4.003, 12.321], [5.436, 5.245, 10.096], [3.167, 1.871, 7.53], [7.318, 8.254, 6.196], [9.456, 2.102, 21.878], [8.101, 9.106, 23.338], [2.85, 5.601, 23.348], [8.1, 5.601, 23.34], [9.469, 5.6, 21.871], [6.799, 3.849, 22.977], [9.468, 9.103, 21.869], [7.058, 5.751, 18.837], [1.661, 9.082, 19.37], [6.047, 8.874, 15.344], [1.554, 7.351, 22.978], [6.806, 7.352, 22.969], [4.637, 5.624, 19.801], [8.042, 0.366, 21.388], [5.651, 2.104, 23.406], [8.976, 1.754, 17.321], [5.688, 7.279, 19.253], [2.792, 3.844, 21.397], [8.002, 0.341, 18.637], [1.546, 0.354, 22.985], [2.298, 1.62, 14.519], [7.765, 3.113, 18.635], [2.633, 3.471, 16.881], [3.336, 8.277, 13.712], [1.6, 9.499, 17.257], [0.398, 2.102, 23.408], [5.321, 3.849, 21.593], [3.883, 2.133, 17.743], [8.263, 4.683, 14.674], [4.216, 5.602, 21.876], [0.073, 3.849, 21.595], [5.661, 5.607, 23.398], [5.023, 2.037, 19.744], [7.02, 8.838, 19.543], [2.805, 7.354, 21.394], [5.32, 0.356, 21.593], [4.204, 2.103, 21.885], [0.689, 7.607, 17.45], [1.289, 0.725, 19.589], [5.044, 3.842, 17.857], [5.662, 9.1, 23.399], [2.713, 0.494, 18.088], [5.331, 7.353, 21.582], [-0.138, 4.86, 14.33], [6.799, 0.354, 22.977], [6.792, 5.997, 14.92], [4.216, 9.103, 21.877], [7.628, 7.646, 15.728], [2.842, 2.105, 23.366], [0.733, 7.304, 19.417], [8.043, 3.843, 21.389], [6.162, 3.963, 19.433], [0.409, 5.605, 23.402], [9.62, 8.856, 19.74], [2.85, 9.105, 23.35], [10.228, 2.094, 19.875], [0.072, 0.356, 21.594], [2.791, 0.365, 21.399], [0.788, 3.869, 19.462], [1.852, 5.64, 19.143], [1.548, 3.849, 22.984], [8.093, 2.104, 23.357], [2.524, 6.559, 15.704], [0.083, 7.352, 21.585], [8.341, 8.382, 17.442], [8.056, 7.354, 21.384], [5.958, 0.164, 19.421], [5.984, 0.387, 15.534], [4.929, 7.237, 17.444], [0.408, 9.099, 23.401], [2.262, 2.512, 19.317], [3.237, 9.486, 16.07], [0.131, 0.331, 17.916], [9.647, -0.114, 14.661], [8.295, 3.499, 16.225], [4.337, 0.259, 13.951], [5.462, 0.587, 17.558], [2.403, 9.994, 14.143], [8.405, 3.182, 13.305], [4.161, 7.893, 15.536], [10.191, 1.536, 15.656], [0.624, 0.088, 13.072], [10.403, 3.605, 17.693], [2.75, 6.806, 12.701], [9.104, 6.086, 16.188], [7.953, 0.481, 15.971], [1.024, 3.238, 15.431], [3.412, 5.456, 17.543], [8.696, 4.874, 17.866], [9.844, 5.569, 19.676], [4.64, 9.151, 19.772], [0.338, 7.191, 15.403]]}, "notes_on_the_results": {"known_limit": "Where our DFT code holds a lanthanide's 4f shell in the core, it uses pslibrary's PAW files with an added f projector. That projector was set by agreement with VASP, so a repeat in VASP isn't wholly independent. "}, "run_times": ["melt and quench of 2 cells with the learned potential PET-MAD, 64 runs (164 atoms): 2,531 to 5,647 s each on 4 vCPUs (AMD EPYC, Intel Xeon).", "r²SCAN relaxation in our DFT code, 128 runs (164 atoms): 131 to 772 s each on 16 vCPUs (AMD EPYC, Intel Xeon).", "HSE06 single point in our DFT code, 4 runs (164 atoms): 539 to 1,003 s each on 16 vCPUs (AMD EPYC, Intel Xeon)."]}